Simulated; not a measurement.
{"fragment": "Si3H8", "formula": "Si3H8", "covered_by": "iPr-dad*, 1 in the cell, or 0.6 a nm²", "abbreviations": {"iPr-dad": "1,4-diisopropyl-1,4-diazabutadiene, C8H16N2"}, "face": "NiSi(111)", "about": "Part of a network of reactions for the thermal atomic layer deposition of NiSi on itself. The slab was cut from the crystal at rev-vdW-DF2's lattice (a = 5.156, b = 3.364, c = 5.600 Å), and is 8.2 Å thick, with its lowest 57% of atoms held and Ni and Si outermost. In rev-vdW-DF2 it had the lowest surface energy, by only 1 to 3%, of 39 endings of 9 low-index faces that aren't polar, each in its smallest cell, at chemical potentials midway between those of the film's equilibria with its two neighbouring solids. In rev-vdW-DF2's tests of this slab with Cl, CO and an adatom, a finer k-mesh than the energies' moved an energy of adsorption by up to 0.01 eV (0.8%), a wider cell (where the site was the same) by 0.009 eV (0.7%), and more held layers by 0.03 eV (2.3%), where the percentages are of those energies' mean size.", "method": "Plane-wave PAW DFT in our DFT code. rev-vdW-DF2 made the structures and vibrations, from starts that learned potentials proposed, and r²SCAN+rVV10, optB88-vdW and RPBE are single points on those structures. optB88-vdW is close kin to rev-vdW-DF2, so their agreement shows little. RPBE has no dispersion, so it binds large fragments too weakly, to the slab and to each other. A star marks what is adsorbed. Energies are electronic, with no zero-point energy unless they say so. PET-MAD ran with D3 dispersion. The slab is Ni56Si64, with its lowest 68 atoms held, in a cell of 1.54 nm² by 27.5 Å, with a dipole correction. Its k-mesh is 2×2 shifted for structures and 3×3 shifted for energies, which are extrapolated from a Gaussian smearing of 0.2 eV. Each energy had a search for lower electronic states. rev-vdW-DF2's also tested for a magnet, and the other methods have spin only where it found one. In a bond or a structure the slab's atoms are marked (s) and the layer's (l), and z is from the slab's highest atom under the layer alone. Atoms count as bonded within 1.22 times the sum of their covalent radii plus 0.1 Å, and hollows of different stacking aren't told apart. Wavenumbers are with the slab held still, so by the reduced mass the stretch of a bond to one of its atoms is too low, by up to about half where that atom is much the lighter. The layer is held still too, so the stretch of a heavy atom's bond to one of its light atoms can be several times too low. The layer's copies are spectators, and whatever the equation names is added to them. Every structure has that same count, which stay whole on the slab but are arranged anew, and its energy is taken against the layer alone, as its own search arranged it, which needn't be the lowest way. What is added can squeeze the spectators into the rest of a small cell, which can cost more than on a wide face at this coverage. Only a metal atom that is added, bare or in a complex, may bond to spectators, and not if one of its ligands is their like. Any other bond to one counts as another species, and so as another step. Whether such a layer would form, or last at a process's temperature, isn't tested here.", "the_layer_alone_in_rev-vdW-DF2": {"copies_by_their_bonds": {"C to 1 Si; N to 1 Si (×2)": 1}}, "known_errors": ["Against 9 binding energies of H, O and small molecules on Ru, Rh and Ir, derived from measurements, the mean absolute error was 0.33 eV (29% of the mean size) in rev-vdW-DF2, 0.49 (43%) in r²SCAN+rVV10, 0.33 (29%) in optB88-vdW and 0.29 (25%) in RPBE. In rev-vdW-DF2, all of them were too strong. RPBE's error is mostly that of NH₃ and two alkanes, which it binds too weakly or not at all. In rev-vdW-DF2, 7 differences between them of over 0.2 eV (0.61 on average) were 25% off, and 100% had the right sign. So rev-vdW-DF2 missed our pass mark (0.2 eV and 25%, with differences under 50% off and 85% right in sign). Trends between faces are barely tested. No measured case had a halogen, a precursor or a large ligand, or was on Mo or a compound.", "That check is of clean faces. Among spectators only two values were checked, water's binding among O on Ru and CO's barrier to burning among O on Rh (with 0.44 of a layer, against the measured 0.5), and the mean absolute error was 0.18 eV (20% of the mean size) in rev-vdW-DF2, 0.33 (37%) in r²SCAN+rVV10, 0.18 (21%) in optB88-vdW and 0.27 (30%) in RPBE. These are too few for a pass.", "A lower arrangement may exist. A fragment that is no step's reactant has seldom had such a start.", "Of 161 random states and tops on covered faces, a search twice as long from another seed found one lower by over 0.1 eV for 29 (18%), by 1.12 eV at most, and only a higher one for 25. It found one for 1 of the 2 that had none.", "In 14 random cases with no spin in the narrower cells, VASP's r²SCAN+rVV10 gave the saddles' heights over their two ends within 0.008 eV of this program's on average (1.0% of their mean size), and 0.04 eV at worst."], "search": "The learned potential PET-MAD relaxed 56 starts, and then 32 changes to the lowest. The starts brought the free molecule down onto the layer or into a hole in it, or took its poses from the clean face, so a lower form may lie behind a barrier. Some were set aside, as it broke up (2 starts). Another learned potential relaxed the lowest again. DFT relaxed 5 of the proposed structures.", "reaction": "Si3H8(g) → Si3H8*", "its_energy_eV": {"covered": {"rev-vdW-DF2": -0.65, "r²SCAN+rVV10": -0.64, "optB88-vdW": -0.79, "RPBE": 0.33, "range": "1.12 eV, 186% of their mean size (0.15 eV without RPBE)", "signs": "differ, but only by RPBE's"}}, "entrance": "PET-MAD pressed the molecule through the layer onto the slab and lifted it off in several ways, and DFT relaxed only the highest point of the lowest one or two, with the height of its centre held and springs that keep its bonds from stretching far, which can raise it. A point whose layer then moved by over 0.8 Å is passed over, so the easiest way in may be lower. It lay 5.5 Å from the slab, and at -0.16 eV against the free molecule in rev-vdW-DF2. So no clear barrier over the gas was seen, but the potential may hide one further in. The layer moved by up to 0.5 Å in that relaxation, so a point further in may lie higher.", "in_rev-vdW-DF2": {"bonded": "it lies clear of the slab", "bonds_to_the_slab_Å": "none, and the nearest contact is 2.77 Å", "own_bonds_Å": {"Si1–H2": 1.5, "Si1–H3": 1.5, "Si1–H4": 1.5, "Si1–Si5": 2.35, "Si5–H6": 1.5, "Si5–H7": 1.5, "Si5–Si8": 2.35, "Si8–H9": 1.5, "Si8–H10": 1.5, "Si8–H11": 1.5}, "bader_charge_e": -0.08, "bader_charges_e": {"Si1": 1.92, "Si5": 1.25, "Si8": 1.94}, "work_function_eV": {"the_layer_alone": 3.88, "with_it": 3.99}, "wavenumbers_cm-1": "31 42 49 51 65 88 105 130 155 337 371 413 424 450 533 542 660 679 830 843 877 889 899 909 912 2073 2091 2107 2127 2130 2138 2140 2143", "to_the_nearest_spectators_Å": ["H6–H(l) 2.34"], "structure_Å": "Si1 0.00 0.00 3.25; H2 -0.62 0.60 2.02; H3 1.49 0.11 3.16; H4 -0.46 0.83 4.42; Si5 -0.71 -2.21 3.62; H6 -0.01 -3.16 2.71; H7 -0.33 -2.58 5.03; Si8 -3.05 -2.43 3.46; H9 -3.64 -2.10 4.79; H10 -3.65 -1.51 2.44; H11 -3.42 -3.84 3.11; H(l) 0.87 -5.31 3.03"}, "notes": ["So that value says nothing of the layer's effect, and isn't given."], "doubts": ["Some of these results are doubtful; see the notes after them."], "notes_on_the_results": {"doubts": ["In rev-vdW-DF2 1 of 5 starts of Si3H8* didn't stay as they were. The lowest of those became SiH3SiHSiH3* + H*, 1.05 eV below the given state, which may be short-lived."]}, "run_times": ["a search for a fragment's layers with the learned potential PET-MAD (276 atoms): 7,691 s on 16 vCPUs (AMD EPYC).", "anneals by molecular dynamics, and relaxations with a learned potential, and not DFT (146 atoms): 81 s on one shared H100.", "relaxations with a learned potential, and not DFT, 2 runs (146 to 157 atoms): 2 to 4 s each on one shared H100.", "rev-vdW-DF2 relaxation of a slab in our DFT code, 9 runs (146 to 157 atoms): 213 to 672 s each on 16 vCPUs (AMD EPYC).", "rev-vdW-DF2 single point on a slab in our DFT code, with a search for lower electronic states, 7 runs (146 to 157 atoms): 63 to 1,374 s each on 16 vCPUs (AMD EPYC, Intel Xeon).", "a search for a fragment's poses with the learned potential PET-MAD (131 atoms): 1,126 s on 16 vCPUs (AMD EPYC).", "a search for a fragment's poses among spectators with the learned potential PET-MAD (157 atoms): 1,928 s on 16 vCPUs (Intel Xeon).", "r²SCAN+rVV10 single point on a slab in our DFT code, with a search for lower electronic states, 4 runs (146 to 157 atoms): 459 to 1,095 s each on 16 vCPUs (AMD EPYC, Intel Xeon).", "optB88-vdW single point on a slab in our DFT code, with a search for lower electronic states, 4 runs (146 to 157 atoms): 124 to 381 s each on 16 vCPUs (AMD EPYC, Intel Xeon).", "RPBE single point on a slab in our DFT code, with a search for lower electronic states, 4 runs (146 to 157 atoms): 85 to 277 s each on 16 vCPUs (AMD EPYC, Intel Xeon).", "rev-vdW-DF2 force constants of an adsorbate by finite differences in our DFT code, 2 runs (157 atoms): 2,283 to 2,746 s each on 16 vCPUs (Intel Xeon).", "rev-vdW-DF2 relaxation with a molecule's height held in our DFT code, with the learned potential PET-MAD choosing the steps, 2 runs (157 atoms): 244 to 322 s each on 16 vCPUs (AMD EPYC, Intel Xeon)."]}